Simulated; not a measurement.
{"formula": "Zr4TiCo", "space_group": "P4/mcc", "property": "Bader charges", "method": {"name": "r²SCAN, with Bader's analysis of the density", "program": "our DFT code", "known_error": "In our tests on over 100 crystals, our DFT code's and VASP's mean charges of an element differed by 0.01 e in the median, and by about 0.3 e at most, in perchlorates, where our DFT code's match a calculation with all the electrons."}, "notes": ["A Bader charge is not an oxidation state: in a salt it's usually smaller, and in an alloy it also counts how the atoms share the space.", "Our own script averages the atoms' charges, and gives any maximum of the density on a bond between two like atoms of a non-metal or metalloid to those atoms.", "Electrons between the atoms, as in an electride, count as an atom's unless the density has a maximum there.", "The remaining notes are on the crystal's structure and ground state.", "r²SCAN puts the magnetic metals Cr, Fe and Co too low in energy beside many of their compounds, so one that has been made can seem unstable, most of all where that element is among its competing phases."], "values": {"mean_charges_e": {"Zr": 0.64, "Ti": -0.65, "Co": -1.91}, "mean_basin_volumes_Å3": {"Zr": 20.0, "Ti": 21.3, "Co": 19.5}}, "structure": {"cell": {"a": 6.568, "c": 5.601}, "sites": [["Zr", "8m", 0.1853, 0.354, 0], ["Ti", "2a", 0, 0, 0.25], ["Co", "2c", 0.5, 0.5, 0.25]], "relaxed_in": "r²SCAN", "starting_structure": "a calculated one from the Alexandria database"}, "ground_state": {"method": "r²SCAN", "program": "our DFT code", "energy_above_hull_meV_per_atom": 136, "magnetic_order": "none"}, "run_times": {"this_property": ["Our DFT code, r²SCAN single point with Bader charges (12 atoms, 360 k-points): 88 s on 4 vCPUs (Intel Xeon)."]}}